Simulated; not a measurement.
{"property": "XPS core-level shifts at a defect", "host": "monoclinic HfO₂", "formula": "HfO2", "space_group": "P2_1/c", "defect": "Sn on a site of Hf next to an interstitial O", "symbol": "Sn_Hf–O_i(-2)", "charge": -2, "series": ["Core-level shifts of Sn in monoclinic HfO₂", "Core-level shifts of the host's atoms around a guest on a site of Hf next to an interstitial O in monoclinic HfO₂"], "method": "Every value is calculated by DFT, and not measured, in the plane-wave PAW program VASP 6.6.1. The cell has 144 sites, on a lattice from r²SCAN in our DFT code, with one mean-value k-point, a cutoff of 410 eV and the PAW files Hf_sv_GW, O and Sn_d. The start is the lowest state of this charge in an earlier search of many sites, shapes and spins, in r²SCAN and HSE06. Its relaxation is in the meta-GGA r²SCAN, as a closed shell. That state's bonds, charges and core levels are used to choose at most three atoms, within 5.5 Å of the defect. On that structure, r²SCAN, the screened hybrid HSE06 and the GGA PBEsol give each one's binding energy as the difference of two total energies (ΔSCF), without and with a whole core hole. Its electron leaves the cell, the valence electrons relax, and the atoms and the other core electrons are held. The hole has no spin, and there is no spin–orbit coupling. Such an energy holds a constant of the PAW file, so only its shift is given, from a reference in the same supercell. Our own code aligns each cell with the perfect one by its far atoms' core levels, and takes out the potential of a charged defect's images, as Kumagai and Oba's point charges (Phys. Rev. B 89, 195205) in the crystal's calculated static permittivity. Bader charges are from critic2, with the smooth valence density summed in the whole density's basins, so they can differ from all-electron ones. The warm-ups start from neutral atoms' density, which in a charged cell draws a harmless warning from VASP's mixer (BRMIX).", "definitions": "A positive shift is to a higher binding energy. It's that between two peaks of one sample, with one Fermi level, in the limit of few defects. A defect that moves the Fermi level also moves all the peaks together, which isn't counted. A charged defect's own potential is counted, with no screening by free carriers or by a nearby defect of the other sign. The initial-state part is from the Kohn–Sham core level in the ground state, and the screening part is the rest, which is negative where the electrons screen the hole better than at the reference. The final state is the one that an SCF with a closed shell reached, and there are no satellites, widths or intensities. Few atoms lie beside a dilute defect, so a shift doesn't show that its peak could be seen. A small v is a vacancy.", "lab_check": "This method missed its lab check, whose mark was a mean miss of 25%. On 36 shifts of a host's atom with one or two known bonds changed, r²SCAN's mean miss was 0.63 eV, or 56% of the measured shifts' mean size (59% in HSE06 and 52% in PBEsol). Of the 34 that were measured at 0.3 eV or more, it gave 33 the right sign and 1 almost no shift, but it gave the smaller shift of Si–H in silicon the wrong sign. All are lines of O, C, Si, Ge or As, so no metal's line was checked, and none was measured at a lone defect in a bulk crystal. They are of the same bond at a surface, at an interface or in a film, where its strain, screening and charge differ. Our shift was too large in 13 of the 14 where our defect was charged (mostly O–H), and too small in 15 of the 22 where it was neutral. On 6 shifts between two forms of a guest, mostly in heavily doped or implanted samples, r²SCAN's mean miss was 2.55 eV (89%), with every sign right. Most of that miss is from two shifts in SiO₂ between forms of opposite charge, which it made about 2.5 times too large.", "known_error": "In our tests in r²SCAN, a cell about twice as large moved 35 shifts at 16 charged defects by a mean 0.02 eV (1.5% of their mean size) and at most 0.08, and 12 shifts at 6 neutral ones by a mean 0.04 eV (6%) and at most 0.15, at a deep defect in silicon. A cutoff of 600 eV with harder PAW files for the light elements moved 20 shifts by a mean 0.01 eV (0.7%). Like atoms' core levels in the perfect cells differ by up to 0.04 eV, and mostly by under 0.01, so a shift of under 0.1 eV means little. Searching 61 defects again, with three times the random moves, found a lower state at 7 of their 183 stable charges (4%).", "notes": ["In our tests on a few gas molecules, this PAW file for Hf, with its frozen core, made Hf 4f shifts from the HfO₂ molecule's line about 0.3 eV (19%) larger than all-electron ΔSCF's in PySCF."], "lines": [{"line": "Sn 3d", "atom": "Sn1", "which": "the defect's own Sn", "neighbours_in_r²SCAN": "7 O at 2.03 to 2.32 Å", "Bader_charge_in_r²SCAN_e": 2.53, "against": "the line of Sn_Hf(0) in the same crystal", "shift_eV": {"r²SCAN": -0.32, "HSE06": -0.32, "PBEsol": -0.33}, "agreement_between_methods": "The three methods agree on the sign. They span 0.01 eV, or 3% of their mean size.", "parts_in_r²SCAN_eV": {"initial_state": -0.28, "screening": -0.04}, "alignment_and_images_included_in_r²SCAN_eV": -0.29, "reference_sites_in_r²SCAN": [{"neighbours": "7 O at 2.04 to 2.39 Å", "Bader_charge_e": 2.56}]}, {"line": "O 1s", "atom": "O2", "which": "part of the defect itself, on no site of O's own or sharing one", "neighbours_in_r²SCAN": "3 Hf at 2.06 to 2.19 Å and 5 O at 2.36 to 2.60 Å", "Bader_charge_in_r²SCAN_e": -1.28, "against": "the mean line of O's sites in the perfect crystal", "shift_eV": {"r²SCAN": -1.46, "HSE06": -1.5, "PBEsol": -1.37}, "agreement_between_methods": "The three methods agree on the sign. They span 0.13 eV, or 9% of their mean size.", "parts_in_r²SCAN_eV": {"initial_state": -1.3, "screening": -0.16}, "alignment_and_images_included_in_r²SCAN_eV": -0.27, "reference_sites_in_r²SCAN": [{"share": 0.5, "neighbours": "4 Hf at 2.14 to 2.25 Å", "Bader_charge_e": -1.35, "shift_from_the_mean_eV": 0.24}, {"share": 0.5, "neighbours": "3 Hf at 2.04 to 2.14 Å", "Bader_charge_e": -1.29, "shift_from_the_mean_eV": -0.24}]}, {"line": "Hf 4f", "atom": "Hf8", "which": "the Hf whose bonds the defect changes most, or one of several such, which is on or near a site of its own, 2.1 Å from the nearest part of the defect", "neighbours_in_r²SCAN": "8 O at 2.05 to 2.37 Å", "Bader_charge_in_r²SCAN_e": 2.62, "against": "the line of Hf in the perfect crystal", "shift_eV": {"r²SCAN": -0.64, "HSE06": -0.66, "PBEsol": -0.62}, "agreement_between_methods": "The three methods agree on the sign. They span 0.04 eV, or 6% of their mean size.", "parts_in_r²SCAN_eV": {"initial_state": -0.57, "screening": -0.07}, "alignment_and_images_included_in_r²SCAN_eV": -0.26, "reference_sites_in_r²SCAN": [{"neighbours": "7 O at 2.04 to 2.25 Å", "Bader_charge_e": 2.65}]}], "structure_in_r²SCAN": {"shape": "One Sn lies on a 7-fold site of Hf, with 7 O at 2.03 to 2.32 Å. One O lies between the sites, with 3 Hf at 2.06 to 2.19 Å and 5 O at 2.36 to 2.60 Å. Those two atoms are 3.27 Å apart. Of the host's other atoms, these have drawn together: Hf–O from 3.73 to 2.67 Å.", "largest_force_eV_per_Å": 0.02, "triplet_above_the_closed_shell_at_this_structure_and_k_point_eV": 4.12, "nearest_and_most_shifted_atoms": {"columns": "atom, x, y and z (Å from the defect's middle), Bader charge (e), and initial-state shift (eV; Hf 4f, O 1s and Sn 3d) from its own site in the perfect crystal, or for one of the defect's own atoms from its reference", "rows": ["Sn1 -0.150 -0.038 -1.626 +2.53 -0.28", "O2 0.151 0.038 1.627 -1.28 -1.30", "O3 1.474 -1.169 -1.179 -1.29 -0.13", "O4 1.108 1.209 -2.629 -1.27 -0.45", "Hf5 1.960 -0.360 0.716 +2.64 -0.27", "O6 -0.835 -1.501 -2.970 -1.34 -0.03", "O7 -1.699 0.960 -0.608 -1.34 -0.21", "Hf8 -0.479 1.980 1.107 +2.62 -0.57", "O9 0.915 1.240 -0.251 -1.28 -0.79", "Hf10 -0.908 -0.064 3.537 +2.65 -0.42", "O11 -1.337 1.004 -3.256 -1.35 -0.33", "O12 -1.239 -1.642 -0.359 -1.34 -0.36", "O13 -0.019 1.771 3.265 -1.28 -0.65", "O14 1.227 -2.217 1.284 -1.28 -0.59", "O15 -1.743 -1.606 2.265 -1.34 -0.42", "O16 -2.238 0.994 2.010 -1.35 -0.56", "O17 3.446 1.027 -0.574 -1.34 -0.56", "O18 3.834 -1.630 -0.364 -1.35 -0.68"]}, "references": {"Sn_Hf(0)": "One Sn lies on a 7-fold site of Hf, with 7 O at 2.04 to 2.39 Å."}, "primitive_cell_Å": ["5.1136 0.0000 -0.0068", "0.0000 5.1816 0.0000", "-0.8647 0.0000 5.2237"], "supercell_matrix": [[-1, 2, -1], [1, 2, 1], [2, -1, -1]], "nearest_image_Å": 12.4}, "run_times": ["r²SCAN relaxation in VASP, with core levels and a triplet's single point, 2 runs (144 to 145 atoms): 760 to 1,025 s each on 16 vCPUs (AMD EPYC).", "r²SCAN relaxation of the perfect cell in VASP, with core levels and Bader charges (144 atoms): 341 s on 16 vCPUs (AMD EPYC).", "r²SCAN single point in VASP, and its Bader charges in critic2, 3 runs (144 to 145 atoms): 270 to 371 s each on 16 vCPUs (AMD EPYC).", "r²SCAN single points without a core hole and with each, in VASP, from a semilocal warm-up, 4 runs (144 to 145 atoms): 508 to 1,046 s each on 16 vCPUs (AMD EPYC).", "HSE06 single point without a core hole, in VASP, from a semilocal warm-up, 3 runs (144 to 145 atoms): 1,096 to 1,899 s each on 16 vCPUs (Intel Xeon).", "HSE06 single point with a core hole, in VASP, from a semilocal warm-up, 7 runs (144 to 145 atoms): 1,254 to 1,909 s each on 16 vCPUs (AMD EPYC, Intel Xeon).", "PBEsol single points without a core hole and with each, in VASP, from a semilocal warm-up, 4 runs (144 to 145 atoms): 199 to 764 s each on 16 vCPUs (AMD EPYC, Intel Xeon).", "PBEsol single point without a core hole, in VASP, from a semilocal warm-up (144 atoms): 222 s on 16 vCPUs (AMD EPYC)."]}